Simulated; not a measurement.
{"formula": "BaF2", "space_group": "P6_3/mmc", "property": "elastic stiffness", "method": {"name": "r²SCAN, from the stresses under strains of about 1% with the atoms relaxed, at 0 K", "program": "dft", "known_error": "In our tests of r²SCAN on semiconductors and insulators without moments, the bulk modulus was typically 6% from the measured one (167 crystals), and the shear modulus 4%, mostly too high (57)."}, "notes": ["The constants are the independent ones, in Voigt's notation, with x along a and y in the plane of a and b.", "The remaining notes are on the crystal's structure and ground state.", "A real form can lie above another if it is made at high pressure or temperature. DFT can also misrank two forms, as r²SCAN puts rutile above anatase, and hcp Co above bcc.", "The gap of a halide in r²SCAN is typically 25 to 35% too narrow, by our tests."], "values": {"bulk_modulus_GPa": null, "shear_modulus_GPa": null, "young_modulus_GPa": null, "poisson_ratio": null, "elastically_stable": false, "elastic_constants_GPa": {"C11": 106, "C12": 114, "C13": 36.1, "C33": 67.4, "C44": 26.0}, "density_g_per_cm3": 5.77}, "measured": ["Measured on BaF2 (Fm-3m): density 4.83 g/cm³ (293 K).", "Measured on BaF2 (cubic, Fm-3m): density 4.884 g/cm³ (single crystal, 293 K).", "Measured on BaF2 (phase not stated): density 4886 kg/m³ (single crystal, cubic m3m)."], "structure": {"cell": {"a": 4.403, "c": 6.009}, "sites": [["Ba", "2c", "1/3", "2/3", 0.25], ["F", "2a", 0, 0, 0], ["F", "2d", "1/3", "2/3", 0.75]], "relaxed_in": "r²SCAN", "starting_structure": "a calculated one from the Materials Project"}, "ground_state": {"method": "r²SCAN", "program": "dft", "energy_above_hull_meV_per_atom": 95, "magnetic_order": "none"}, "notes_on_the_results": {"notes": ["The crystal is mechanically unstable, and has no moduli: the strain ε₆ lowers its energy.", "The remaining notes are on the crystal's structure and ground state.", "The crystal lies 95 meV per atom above another structure of this formula, a measured one (COD 9009004) in space group Fm-3m."]}, "run_times": {"this_property": ["r²SCAN relaxation in a fixed cell for the elastic constants, 4 runs (6 atoms, 245 k-points): from 7 s (1 step) to 18 s (4 steps) on 4 vCPUs (AMD EPYC), summing to 41 s.", "r²SCAN relaxation in a fixed cell for the elastic constants (6 atoms, 245 k-points, 4 steps): 7 s on 16 vCPUs (AMD EPYC).", "Together these used 4.6 vCPU-minutes."]}}